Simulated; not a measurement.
{"formula": "AgScP2O7", "space_group": "C2", "property": "phonon spectrum", "method": {"name": "harmonic phonons by finite displacements in r²SCAN", "program": "The DFT code for the forces and phonopy 4.13 for the dynamical matrices, with our own scripts for the force constants, their interpolation and the sums", "known_error": "In our tests of r²SCAN on insulators without moments, the highest optical frequency at Γ, without any longitudinal shift, was typically 1.3% from the measured one (91 crystals) and the entropy at 298 K 1.2% (62), with nine in ten within about 6 and 4%, but one soft polar mode was 30% too low. Those tests had phonopy's usual interpolation, and not this one, which hasn't been tested against measurement. It's least sure for the softest sound waves, which it can make too stiff or too soft, and so for the displacements, above all in layers, chains or molecules."}, "notes": ["The force constants are from frozen waves at 6 distinct wavevectors, on a superlattice that is at least 9 Å across.", "The LO–TO splitting is from Born charges and ε∞ found by perturbation theory with r²SCAN.", "The optical frequencies at Γ are without the shift of the longitudinal modes.", "On a superlattice under 10 Å across the displacements may be off by 5% or more, since it has few of the long waves on which they rest.", "The sums over the modes are given whether or not the crystal survives to each temperature, and leave out anharmonicity and thermal expansion.", "An instability between the calculated wavevectors could be missed, as could a weak one to a uniform strain.", "The Debye temperature is that of a Debye spectrum with the same mean frequency, and can lie far from the usual one, which rests on the sound waves.", "Wavevectors q are in the reciprocal axes of the conventional cell. After ≡ comes the shortest equivalent one.", "The remaining notes are on the crystal's structure and ground state.", "r²SCAN puts Cu's and Ag's filled d levels too high, so such a compound's gap is typically 0.8 to 1.5 eV too narrow, and can close."], "structure": {"cell": {"a": 6.813, "b": 8.518, "c": 4.669, "beta": 100.95}, "sites": [["Ag", "2a", 0, 0, 0], ["Sc", "2a", 0, 0.6177, 0], ["P", "4c", 0.2007, 0.2852, 0.417], ["O", "2b", 0, 0.212, 0.5], ["O", "4c", 0.1481, 0.7913, 0.2994], ["O", "4c", 0.1498, 0.443, 0.2728], ["O", "4c", 0.2385, 0.6635, 0.7899]], "relaxed_in": "r²SCAN", "starting_structure": "a calculated one from the Open Quantum Materials Database"}, "values": {"has_imaginary_modes": false, "highest_frequency_cm-1": 1232, "optical_frequencies_at_gamma_cm-1": [36, 91, 102, 143, 162, 186, 210, 228, 251, 276, 301, 312, 368, 369, 417, 438, 481, 490, 523, 537, 572, 590, 711, 904, 1024, 1044, 1062, 1075, 1098, 1106], "highest_longitudinal_frequency_at_gamma_cm-1": 1228, "frequencies_at_zone_boundary_cm-1": {"q = (1, 0, 0) ≡ (0, 1, 0)": [29, 60, 109, 112, 138, 150, 160, 183, 200, 219, 231, 256, 282, 297, 305, 357, 390, 434, 446, 480, 483, 518, 526, 559, 597, 740, 912, 1027, 1042, 1053, 1092, 1092, 1213], "q = (1, 0, 1/2) ≡ (0, 1, 1/2)": [30, 54, 67, 119, 141, 143, 145, 178, 202, 204, 235, 249, 260, 303, 320, 336, 360, 413, 427, 474, 486, 521, 548, 574, 606, 724, 912, 1025, 1046, 1076, 1105, 1114, 1148], "q = (1/2, 1/2, 0)": [33, 60, 85, 110, 135, 143, 166, 172, 193, 203, 226, 257, 280, 282, 300, 354, 391, 430, 443, 466, 519, 530, 544, 587, 593, 718, 935, 1032, 1042, 1060, 1088, 1102, 1185], "q = (1/2, 1/2, 1/2)": [36, 70, 87, 96, 119, 144, 175, 191, 202, 215, 243, 251, 275, 289, 309, 319, 378, 415, 426, 474, 513, 527, 556, 582, 593, 714, 914, 1028, 1049, 1069, 1083, 1112, 1178], "q = (0, 0, 1/2)": [36, 96, 104, 123, 131, 154, 156, 180, 192, 223, 247, 257, 270, 291, 317, 364, 368, 396, 454, 474, 483, 519, 555, 589, 591, 715, 911, 1028, 1050, 1059, 1076, 1096, 1232]}, "dispersion_cm-1": {"(ζ, 0, 0)": {"ζ = 0": [0, 0, 0, 39, 91, 103, 144, 162, 186, 210, 228, 268, 284, 312, 318, 369, 390, 417, 438, 490, 517, 523, 537, 590, 616, 711, 970, 1024, 1044, 1062, 1075, 1106, 1163], "ζ = 1/2*": [34, 71, 92, 115, 136, 146, 163, 170, 190, 195, 234, 241, 271, 298, 304, 361, 386, 430, 449, 466, 518, 528, 540, 581, 597, 722, 950, 1031, 1040, 1055, 1086, 1105, 1178], "ζ = 1": [29, 60, 109, 112, 138, 150, 160, 183, 200, 219, 231, 256, 282, 297, 305, 357, 390, 434, 446, 480, 483, 518, 526, 559, 597, 740, 912, 1027, 1042, 1053, 1092, 1092, 1213]}, "(0, ζ, 0)": {"ζ = 0": [0, 0, 0, 36, 92, 102, 143, 162, 186, 210, 242, 251, 276, 301, 364, 368, 392, 417, 439, 481, 501, 524, 537, 572, 593, 721, 904, 1024, 1057, 1062, 1084, 1098, 1210], "ζ = 1/2*": [28, 50, 80, 91, 129, 131, 141, 170, 191, 215, 237, 250, 269, 294, 356, 367, 379, 423, 442, 482, 490, 523, 532, 567, 595, 731, 908, 1025, 1053, 1056, 1089, 1095, 1210], "ζ = 1": [29, 60, 109, 112, 138, 150, 160, 183, 200, 219, 231, 256, 282, 297, 305, 357, 390, 434, 446, 480, 483, 518, 526, 559, 597, 740, 912, 1027, 1042, 1053, 1092, 1092, 1213]}, "(0, 0, ζ)": {"ζ = 0": [0, 0, 0, 40, 91, 102, 144, 162, 186, 210, 228, 255, 292, 312, 368, 369, 392, 418, 438, 485, 490, 523, 542, 572, 590, 711, 910, 1026, 1044, 1075, 1079, 1106, 1223], "ζ = 1/4*": [34, 65, 78, 106, 119, 145, 154, 159, 174, 201, 236, 251, 291, 302, 352, 363, 381, 404, 448, 482, 483, 521, 549, 580, 591, 713, 910, 1026, 1048, 1066, 1078, 1101, 1227], "ζ = 1/2": [36, 96, 104, 123, 131, 154, 156, 180, 192, 223, 247, 257, 270, 291, 317, 364, 368, 396, 454, 474, 483, 519, 555, 589, 591, 715, 911, 1028, 1050, 1059, 1076, 1096, 1232]}}, "density_of_states": {"bin_width_cm-1": 100, "percent_of_modes": [9, 17, 15, 10, 10, 13, 1, 3, 0, 3, 13, 5, 1]}, "mean_frequency_cm-1": 474, "mean_frequency_by_element_cm-1": {"Ag": 85, "Sc": 277, "P": 637, "O": 511}, "debye_temperature_of_the_mean_frequency_K": 909, "widest_gap_cm-1": 164, "branch_groups": [{"branches": 25, "range_cm-1": [0, 620], "kinetic_energy_percent": {"O": 62, "P": 14, "Ag": 12, "Sc": 12}}, {"branches": 1, "range_cm-1": [710, 740], "kinetic_energy_percent": {"P": 51, "O": 48}}, {"branches": 1, "range_cm-1": [904, 994], "kinetic_energy_percent": {"O": 79, "P": 21}}, {"branches": 1, "range_cm-1": [1024, 1032], "kinetic_energy_percent": {"O": 97}}, {"branches": 5, "range_cm-1": [1039, 1232], "kinetic_energy_percent": {"O": 63, "P": 36}}], "zero_point_energy_meV_per_atom": 88.2, "vibrational_free_energy_meV_per_atom": {"50 K": 88, "100 K": 86, "200 K": 77, "298 K": 61, "600 K": -19, "1000 K": -176}, "vibrational_entropy_J_per_K_mol_atoms": {"50 K": 1.9, "100 K": 5.3, "200 K": 12.3, "298 K": 18.3, "600 K": 31.8, "1000 K": 43.4}, "isochoric_heat_capacity_J_per_K_mol_atoms": {"50 K": 3.1, "100 K": 7.2, "200 K": 13.1, "298 K": 16.6, "600 K": 21.6, "1000 K": 23.6}, "isochoric_specific_heat_at_298_K_J_per_g_K": 0.559, "mean_on_site_force_constant_N_per_m": {"Ag": 71, "Sc": 242, "P": 987, "O": 353}, "rms_displacement_along_one_axis_at_298_K_Å": {"Ag": 0.162, "Sc": 0.071, "P": 0.069, "O": 0.096}, "rms_displacement_along_one_axis_at_0_K_Å": {"Ag": 0.052, "Sc": 0.041, "P": 0.04, "O": 0.059}, "rms_displacement_by_axis_at_298_K_Å": {"Ag": {"a": 0.175, "b": 0.098, "c": 0.217}, "Sc": {"a": 0.073, "b": 0.072, "c": 0.069}, "P": {"a": 0.067, "b": 0.073, "c": 0.067}, "O": {"a": 0.097, "b": 0.094, "c": 0.097}}}, "ground_state": {"method": "r²SCAN", "program": "dft", "energy_above_hull_meV_per_atom": 15, "magnetic_order": "none"}, "notes_on_the_results": {"notes": ["For the interpolation, each force constant, apart from the dipoles' part, which is summed by Ewald's method, is shared among its pair's periodic images, with weights that fall as the seventh power of their distance, and the shares are then adjusted to meet Born and Huang's conditions of rotational invariance and zero stress. That leaves the modes at the superlattice's own wavevectors as they were calculated.", "The zone's boundary is listed only where a wave doubles the cell. The softest mode there has 95% of its kinetic energy on Ag. Ag moves furthest.", "The dispersion's lines are in the reciprocal axes of the conventional cell, and run from Γ up to the wave that doubles the primitive cell. A point with * is interpolated, which is least sure for the lowest branches, and can make a real mode imaginary, or an imaginary one real. At ζ = 0 the longitudinal modes have their shift for that direction. On a superlattice under 10 Å across, a low mode with * can be off by half or more, as one was in our test of HfVGe.", "The remaining notes are on the crystal's structure and ground state.", "The crystal lies 15 meV per atom above another structure of this formula, one built by analogy with a form of AgInP₂O₇, in space group P2_1/c."]}, "run_times": {"this_property": ["r²SCAN single point, 155 runs: from 9 s (11 atoms, 96 k-points) to 35 s (22 atoms, 48 k-points) on 4 vCPUs (AMD EPYC), summing to 48 min.", "r²SCAN DFPT permittivity and Born charges with their ground state (11 atoms, 75 k-points, further k-points of its own for the field's response): 16 s on 16 vCPUs (Intel Xeon).", "phonopy, phonon spectrum and thermal properties from given force constants (11 atoms): 4 s on 4 vCPUs (AMD EPYC).", "phonopy, phonon spectrum and thermal properties from given force constants (11 atoms): 21 s on 1 vCPU (Intel Xeon).", "phonopy, phonon density of states from given force constants (11 atoms): 9 s on 1 vCPU (Intel Xeon).", "phonopy, phonon dispersion from given force constants (11 atoms): 1 s on 1 vCPU (Intel Xeon).", "Together these used 3.3 vCPU-hours."]}}